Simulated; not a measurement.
{"formula": "Ba2Mg3Zn", "space_group": "R-3m", "property": "optical response and colour of a metal", "method": {"name": "r²SCAN", "program": "dft", "known_error": "In our tests on 21 metals, its reflectance near 633 nm missed the measured one by 4 percentage points in the median, but by 19 to 28 in copper, TiN and AuAl₂, and in an earlier test by 38 in VN."}, "notes": ["The spectrum is that of independent particles, without local fields or spin–orbit coupling. The free electrons' damping isn't calculated, but taken as 0.1 eV. The transitions between bands are smeared by 0.1 eV, and their lifetimes, which would smooth peaks and dips, are left out.", "A reflectance is a flat surface's at normal incidence, and the colour is that of its mirror reflection in daylight. They and ε are means over polarisations. The film is free-standing and has that mean ε, and the sunlight is AM1.5G. The sphere is far smaller than the wavelength, and a value for a range is a mean over photon energy. The dip is the lowest clear local minimum from 390 to 750 nm, and its place is only rough.", "These are the figures of the magnetic order that is given, and can change much with that order. The plasma energy and colour can be far off if the moments are false.", "The lowest plasmon is taken as the first energy at which ε₁ rises through zero with an ε₂ under 2, or under 5 if that zero is sharp. The strongest peak of energy loss can lie far higher. Over 8 eV ε₁ often grazes zero, so the plasmon can be many eV wide, and another zero could have counted. Its energy hasn't been tested against measurement."], "caution": "The crystal's structure or ground state is in some doubt; see the notes after the results.", "values": {"unscreened_plasma_energy_of_free_electrons_eV": 3.49, "least_unscreened_plasma_energy_over_polarisations_eV": 3.41, "polarisation_of_plasmon_and_onset": "none, as they are those of the mean ε", "lowest_plasmon_eV": 9.07, "interband_onset_eV": null, "reflectance_percent": {"450 nm": 49, "550 nm": 63, "633 nm": 67, "650 nm": 68}, "permittivity_at_633_nm": {"ε1": -9.7, "ε2": 11}, "dip_in_reflectance": {"wavelength_nm": 440, "reflectance_percent": 49}, "interband_ε2": {"0.5 eV": 75, "0.75 eV": 66, "1 eV": 37, "1.25 eV": 19, "1.5 eV": 17, "2 eV": 10, "3 eV": 8.1, "5 eV": 2.7}, "plasmonic_quality_−ε1/ε2_at_633_nm": 0.92, "colour_CIELAB": {"L*": 83, "a*": 0, "b*": 11, "C*": 11}, "sunlight_absorbed_by_an_opaque_piece_percent": 33, "daylight_through_a_10_nm_film_percent": 40, "width_of_hyperbolic_range_eV": 0.0, "absorption_of_a_small_sphere_in_water_um2_per_um3": {"400 to 700 nm": 29, "700 to 1350 nm": 5.3}, "mean_interband_ε2_from_800_to_2500_nm": 41}, "structure": {"cell": {"a": 6.417, "c": 15.988}, "sites": [["Ba", "6c", 0, 0, 0.3726], ["Mg", "9d", 0.5, 0, 0.5], ["Zn", "3a", 0, 0, 0]], "relaxed_in": "r²SCAN", "starting_structure": "a calculated one from the Alexandria database"}, "ground_state": {"method": "r²SCAN", "program": "dft", "energy_above_hull_meV_per_atom": 59, "magnetic_order": "ferromagnetic", "kind_of_order_is_decided_in_this_method": false}, "notes_on_the_results": {"notes": ["The free electrons' plasma energy is 3.49 eV (3.4 across c and 3.7 along c). With the transitions between bands, the lowest plasmon lies at 9.07 eV, where the mean ε₁ rises through zero and ε₂, with the free electrons' part, is 0.29.", "The mean ε₂ of the transitions between bands is already over 1 at 0.3 eV, the lowest energy that is looked at, so no onset is given. A clear window, in which it stays under 1 just above the plasmon, is looked for only where the plasmon lies under 5 eV.", "At 633 nm, depending on the polarisation, it reflects 68% across c and 63% along c, a contrast of 5 points.", "The absorption of a small sphere of it in water has no strong, clear peak between 0.5 and 5 eV, but rises to 194 μm² per μm³ by 5 eV. The sphere's plasmon needs ε₁ near −3.5 and a small ε₂.", "The remaining notes are on the crystal's structure and ground state.", "The magnetic order is undecided, since the lowest states are too close to rank with confidence. DFT often gives a metal weak moments that the real one lacks, so this one's may not be real."]}, "run_times": {"this_property": ["r²SCAN single point with independent-particle optics (6 atoms, 8×8×8 k-mesh, 97 bands, k·p interpolation between the k-points, spin-polarised): 2.1 min on 4 vCPUs (AMD EPYC)."]}}